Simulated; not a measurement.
{"formula": "CaIrCl6", "space_group": "C2/m", "property": "altermagnetism and spin splitting", "method": {"name": "r²SCAN+rVV10", "program": "dft", "known_error": "Its classing of a given order agreed with a second analysis for all 137 antiferromagnets in our tests, so it is as sure as the calculated order and structure."}, "notes": ["These values belong to the calculated collinear order, which may well not be the real one, and another order would have others.", "The values leave out spin–orbit coupling.", "The remaining notes are on the crystal's structure and ground state.", "Without a U, the gap in r²SCAN+rVV10 of a compound with moments on an open d shell can be several times too narrow.", "The magnetic orders were compared without spin–orbit coupling, which is strong on Ir, and can change which is lowest.", "r²SCAN+rVV10 can choose the wrong magnetic order, or give one to a crystal that really has none."], "caution": "The crystal's structure or ground state is in some doubt; see the notes after the results.", "values": {"is_altermagnet": false, "largest_spin_moment_within_a_sphere_μB": 0.51}, "structure": {"cell": {"a": 7.726, "b": 9.499, "c": 6.722, "beta": 114.44}, "sites": [["Ca", "2a", 0, 0, 0], ["Ir", "2c", 0, 0, 0.5], ["Cl", "4i", 0.2697, 0, 0.4343], ["Cl", "8j", 0.132, 0.1733, 0.7694]], "relaxed_in": "r²SCAN+rVV10", "starting_structure": "a calculated one from the Alexandria database"}, "ground_state": {"method": "r²SCAN+rVV10", "program": "dft", "energy_above_hull_meV_per_atom": 62, "magnetic_order": "antiferromagnetic", "kind_of_order_is_decided_in_this_method": false}, "notes_on_the_results": {"notes": ["In the calculated order, spins are opposed in all of the Ir–Ir pairs at 6.12 Å and in all at 6.72 Å. The real crystal's pattern can be another.", "It isn't an altermagnet, since a translation takes one spin's atoms to the other's, which makes the two spins' bands the same at every k-point. None of the orders that were searched is one.", "The remaining notes are on the crystal's structure and ground state.", "The magnetic order is undecided, since the lowest states are too close to rank with confidence.", "The gap depends on the order: in r²SCAN+rVV10 and on the same k-points, another state, with a net moment of 1.0 μB per formula unit, has a gap that is 0.16 eV narrower."]}}